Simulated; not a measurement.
{"formula": "Hg3CdS4", "space_group": "Pmn2_1", "property": "point defect", "of": {"defect": "Li on Hg's site", "site": ["Hg", "2a", 0, 0.1672, 0]}, "method": {"name": "HSE06 supercell at one k-point, with the atoms held where r²SCAN+rVV10 left them after a search in PBEsol, and corrected for its size", "program": "VASP 6.6.1, with our DFT code for the band gap and the permittivities, and pydefect 0.10.1 for the correction"}, "notes": ["Charges from +3 to −1 were calculated, in a supercell of 48 atoms whose images lie 9.9 Å apart. There, at one mean-value k-point, away from Γ, VASP relaxed 17 defect structures with PBEsol, and then, with r²SCAN+rVV10, the best at each charge that the defect held. A relaxation stops, often at its first step in the second functional, once it is predicted to gain under 4 meV more in the first or 8 meV in the second, and that gain is counted. One that runs out of steps may have up to 50 meV left. The size correction (after Kumagai and Oba) uses a static permittivity of 15.6 to 16.8 by axis, from our DFT code's perturbation theory with r²SCAN. That functional gives this crystal a direct gap of only 0.31 eV, so the permittivity is a rough one, from a coarse k-mesh that avoids the points of high symmetry. Of two sites it is on the one that is lowest at a charge of −1, by 0.00 eV in PBEsol. Its other charges were started only there, and on another site its levels may differ.", "This Li has no valence electron left to give once the defect's charge is −1, so at +1 the further holes are on the host's atoms. Only the nearest neighbours are listed, so longer bonds may be left out."], "caution": "Some of these results are doubtful; see the notes after them.", "values": {"host_band_gap_eV": 0.89, "stable_charges": [1, -1], "further_charges_may_be_stable": true, "transition_levels": [{"charges": "+1/-1", "above_valence_band_eV": 0.09, "below_conduction_band_eV": 0.8}]}, "structure": {"cell": {"a": 8.323, "b": 7.209, "c": 6.791}, "sites": [["Hg", "2a", 0, 0.1672, 0], ["Hg", "4b", 0.2497, 0.3333, 0.4999], ["Cd", "2a", 0, 0.8327, 0.4997], ["S", "2a", 0, 0.1641, 0.6231], ["S", "2a", 0, 0.8332, 0.1262], ["S", "4b", 0.2486, 0.6673, 0.6229]], "relaxed_in": "r²SCAN+rVV10", "starting_structure": "a calculated one from the Alexandria database"}, "ground_state": {"method": "r²SCAN+rVV10", "program": "our DFT code", "energy_above_hull_meV_per_atom": 36, "magnetic_order": "none"}, "notes_on_the_results": {"notes": ["VASP then ran HSE06 on four of the defect's structures and on the perfect cell, with the atoms held. Those are the states that were stable in r²SCAN or might become so, and the hybrid hasn't tested any other charge. The valence-band top is the perfect cell's highest level, moved by r²SCAN's step from its k-point to the true top, and the gap of 0.9 eV is HSE06's by our DFT code. These values leave out spin–orbit coupling, which narrows the ground state's gap by 0.04 eV.", "As the Fermi level rises through the gap, the defect's charge goes from +1 to −1. (+1/−1) lies 0.09 eV above the valence-band top and 0.80 eV below the conduction-band bottom. It takes more than one electron at once, but there the charge 0 lies 0.06 eV higher by a hydrogen-like estimate, so near that a negative U isn't shown.", "Counting from the valence-band top, the study from r²SCAN+rVV10's energies, in the same gap, has (0/−1) shallow, about 0.026 eV from the valence-band top by a hydrogen-like model.", "At a charge of −1, it has 4 S at 2.44 Å, where Hg had 4 S at 2.55 Å. At a charge of +1, it has 4 S at 2.29 to 2.44 Å, where Hg had 4 S at 2.55 Å, and lies 0.6 Å off the site, and 2 S atoms have moved 1.0 to 1.1 Å towards the defect's site, and two S have formed a bond of 2.10 Å.", "In HSE06 some of the charge is in a band at a charge of 0, so that state is left out.", "At a charge of +2, HSE06 leaves a force of 0.7 eV/Å, net of any in the perfect cell, on an atom of a localised state that misses being stable by 0.06 eV, so that state might gain up to some tenths of an eV by relaxing.", "A charge of 0 came out stable in r²SCAN, and here its energy is only an estimate, so the level that skips it may be false.", "The level (+1/−1) lies so near the valence-band top that the charge +1 may not be stable.", "Another form of this crystal is 1 meV per atom lower, so this one may be unstable to a distortion that this supercell can't hold.", "The remaining notes are on the crystal's structure and ground state.", "In r²SCAN+rVV10, a gap as narrow as this crystal's is often half the real one, or less."], "on_the_method": {"known_error": "Only two deep acceptors' levels were checked, which were 0.06 and 0.13 eV deeper than measured."}}, "run_times": {"this_property": ["Our DFT code, r²SCAN single point, 2 runs (16 atoms): 17 s (24 k-points) and 50 s (96 k-points) on 4 vCPUs (AMD EPYC).", "Our DFT code, r²SCAN single point with band energies (16 atoms, 72 k-points, bands at 93 k-points): 28 s on 16 vCPUs (AMD EPYC).", "Our DFT code, r²SCAN single point with band energies (16 atoms, 72 k-points, bands at 4 k-points): 35 s on 4 vCPUs (AMD EPYC).", "Our DFT code, HSE06 single point (16 atoms, 54 k-points): 2.0 min on 32 vCPUs (AMD EPYC).", "Our DFT code, r²SCAN single point with band energies (16 atoms, 54 k-points, bands at 4 k-points): 30 s on 4 vCPUs (AMD EPYC).", "Our DFT code, r²SCAN DFPT permittivity and Born charges with their ground state (16 atoms, 24 k-points): 4.3 min on 16 vCPUs (AMD EPYC).", "Our DFT code, r²SCAN DFPT Γ-point phonons with their ground state (16 atoms, 24 k-points): 37 min on 16 vCPUs (AMD EPYC).", "pydefect, finite-size charge corrections, 21 runs: 2 to 3 s each on 4 vCPUs, summing to 44 s.", "Its runs, timed or not, include those on the perfect crystal, and the semilocal search for the defect's structures."]}}